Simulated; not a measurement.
{"formula": "ZnTe", "space_group": "F-43m", "property": "point defect", "of": {"defect": "Cr on Zn's site"}, "method": {"name": "DD-RSH-CAM supercell at one k-point, with the atoms relaxed from where r²SCAN+rVV10 left them after a search in PBEsol, and corrected for its size, with r²SCAN+rVV10's changes of energy in a larger supercell of 128 atoms", "program": "VASP 6.6.1, with our DFT code for the band gap and the permittivities, and pydefect 0.10.1 for the correction", "known_error": "Only four levels of V to Ni in semiconductors were checked, which were 0.5 eV from measured ones on average and up to 1.2; those tests had no larger supercell and no relaxation in the hybrid. This method failed a later check on 3d metals on a host atom's site, though it would have passed without the cases in Ge. It missed 4 of 13 measured levels, and we allowed at most a fifth. With each missed one put at a band edge, it was off by 27% of the gap on average, and a guess of mid-gap by 28%. That leaves out 32 more, which it hadn't settled or hadn't been run for. Of the 8 in hosts other than Ge it missed 1, and was off by 19%, against that guess's 23%."}, "notes": ["Charges from +4 to −2 were calculated, in a supercell of 54 atoms whose images lie 12.9 Å apart. There, at one mean-value k-point, away from Γ, VASP relaxed 39 defect structures with PBEsol, and then, with r²SCAN+rVV10, the best at each charge that the defect held. A relaxation stops, often at its first step in the second functional, once it is predicted to gain under 4 meV more in the first or 8 meV in the second, and that gain is counted. One that runs out of steps may have up to 50 meV left. The size correction (after Kumagai and Oba) uses a static permittivity of 10.3.", "The remaining notes are on the crystal's structure and ground state.", "The gap in r²SCAN+rVV10 is typically 20 to 30% too narrow, by our tests.", "With spin–orbit coupling a gap in r²SCAN+rVV10 is usually too narrow, so it needn't be nearer the real one than the gap without."], "caution": "Some of these results are doubtful; see the notes after them.", "values": {"stable_charges": null, "transition_levels": null}, "structure": {"cell": {"a": 6.082}, "sites": [["Zn", "4a", 0, 0, 0], ["Te", "4c", 0.25, 0.25, 0.25]], "relaxed_in": "r²SCAN+rVV10", "starting_structure": "a measured one from the Crystallography Open Database"}, "ground_state": {"method": "r²SCAN+rVV10", "program": "our DFT code", "energy_above_hull_meV_per_atom": 0, "magnetic_order": "none"}, "notes_on_the_results": {"notes": ["VASP then relaxed the perfect cell and nine of the defect's structures in DD-RSH-CAM, on the same lattice but without dispersion forces. The perfect cell's atoms hardly moved. The valence-band top is the perfect cell's highest level, moved by r²SCAN's step from its k-point to the true top, and the gap of 2.8 eV is DD-RSH-CAM's by our DFT code. These values leave out spin–orbit coupling, which narrows the ground state's gap by 0.28 eV. DD-RSH-CAM's share of exact exchange falls from 100% at short range to 13% at long range, which is the inverse of the crystal's electronic permittivity, and is half way between at 0.4 Å.", "With r²SCAN+rVV10, VASP also relaxed the states that are stable or nearly so in a larger supercell, of 128 atoms whose images lie 17.2 Å apart, and corrected them likewise. That changed their energies by +0.06 eV at +1, +0.06 eV at 0 and −0.03 eV at −1. DD-RSH-CAM wasn't run in that cell, and its energies at those charges are given the same changes.", "Its levels in DD-RSH-CAM aren't settled, since not every run finished soundly.", "Counting from the valence-band top, the study from r²SCAN+rVV10's energies, in HSE06's gap of 2.3 eV, has (+1/0) at 0.39 eV; (0/−1) at 1.24 eV. That puts (+1/0) 1.93 eV and (0/−1) 1.08 eV below HSE06's conduction-band bottom.", "These further numbers aren't settled. By DD-RSH-CAM's own states, at +4, +2, +1, −1 and −2, (+1/−1) lies 0.96 eV above the valence-band top. The energy of so spread a hole depends on the cell. At its one k-point, the perfect crystal's highest filled level lies 0.08 eV below the valence-band top, and the hole gains up to 0.20 eV by exchange with itself.", "The functionals r²SCAN+rVV10 and HSE06 agree that this defect can turn positive (a donor level) or negative (an acceptor level), and that it is stable at a charge of +1, 0 and −1. A level counts here however deep it is, and needn't dope the crystal. Further charges may be stable in r²SCAN+rVV10. The defect has no settled list of charges in DD-RSH-CAM. Of the levels that can be compared, (+1/0) differs most: r²SCAN+rVV10 and HSE06 put it 17% and 5% of the way up their gaps, and differ by 12% of the gap. Levels that aren't settled in DD-RSH-CAM are left out of this comparison, and the functionals may differ more on those. These results aren't independent: each hybrid starts from r²SCAN+rVV10's structures and spins and tries no other charge, and r²SCAN+rVV10 takes HSE06's band edges.", "Across a series of dopants on Zn's site in this crystal, r²SCAN+rVV10 and HSE06 agree on the trend of the levels that both give as values. Among 5 dopants, 13 pairs of those levels have the same charges and lie at least 5% of the gap apart in some functional, and both put 13 of these pairs in the same order. That leaves out any level that one of them doesn't settle, on which they may agree less. On whether a dopant can turn positive, negative, both or neither anywhere in the gap, they agree for 4 of the 5 whose stable charges both give. DD-RSH-CAM has too few of those levels to be compared."]}, "run_times": {"this_property": ["Our DFT code, r²SCAN DFPT permittivity and Born charges with their ground state (2 atoms, 7×7×7 k-mesh, further k-points of its own for the field's response): 11 s on 4 vCPUs (AMD EPYC).", "Our DFT code, RPA@r²SCAN dielectric matrix at one q-point with its ground state (2 atoms, 2×2×2 k-mesh, 505 empty bands, 150 eV screening cutoff): 3 s on 4 vCPUs (AMD EPYC).", "Our DFT code, DD-RSH-CAM single point (2 atoms, 6×6×6 k-mesh): 6 s on 16 vCPUs (AMD EPYC).", "Our DFT code, DD-RSH-CAM's screened stand-in single point with band energies (2 atoms, 6×6×6 k-mesh, bands at 3 k-points): 15 s on 16 vCPUs (AMD EPYC).", "Our DFT code, r²SCAN single point, 2 runs (2 atoms): 4 s (6×6×6 k-mesh) and 5 s (9×9×9 k-mesh) on 4 vCPUs (AMD EPYC).", "Our DFT code, r²SCAN single point with band energies, 3 runs (2 atoms): from 3 s (6×6×6 k-mesh, bands at 9 k-points) to 4 s (6×6×6 k-mesh, bands at 45 k-points) on 4 vCPUs (AMD EPYC), summing to 10 s.", "Our DFT code, HSE06 single point with band energies (2 atoms, 6×6×6 k-mesh, bands at 3 k-points): 14 s on 16 vCPUs (AMD EPYC).", "Our DFT code, r²SCAN DFPT Γ-point phonons, permittivity and Born charges with their ground state (2 atoms, 7×7×7 k-mesh, further k-points of its own for the field's response): 13 s on 4 vCPUs (AMD EPYC).", "pydefect, finite-size charge corrections, 50 runs: 1 to 4 s each on 4 vCPUs, summing to 2.0 min.", "Its runs, timed or not, include those on the perfect crystal, and the semilocal search for the defect's structures."]}}